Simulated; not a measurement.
{"formula": "Co2GeO4", "space_group": "R-3m", "property": "a calculation that gave no result", "of": {"calculation": "the electrons' response", "settings": {"functional": "hse06"}}, "method": {"name": "the electrons' response in HSE06, for the crystal as relaxed in r²SCAN+U (U = 2.3 eV on Co)", "program": "dft"}, "notes": ["The remaining notes are on the crystal's structure and ground state.", "In our tests on oxides, the gap in r²SCAN with a U missed measured ones by 0.5 eV on average, and was about as often too wide as too narrow.", "r²SCAN+U can choose the wrong magnetic order, or give one to a crystal that really has none.", "With a U, an order of the d orbitals can distort a crystal far more than it really does."], "structure": {"cell": {"a": 5.897, "c": 14.423}, "sites": [["Co", "3a", 0, 0, 0], ["Co", "9d", 0.5, 0, 0.5], ["Ge", "6c", 0, 0, 0.3756], ["O", "6c", 0, 0, 0.2525], ["O", "18h", 0.1645, 0.8355, 0.5833]], "relaxed_in": "r²SCAN+U (U = 2.3 eV on Co)", "starting_structure": "a calculated one from the Materials Project"}, "ground_state": {"method": "r²SCAN+U", "program": "dft", "energy_above_hull_meV_per_atom": 0, "magnetic_order": "antiferromagnetic"}, "notes_on_the_results": {"notes": ["The hybrid's run starts from a semilocal one with whole bands filled, and that did not reach self-consistency, as can happen where it has no gap.", "The remaining notes are on the crystal's structure and ground state.", "The crystal's structure is within 0.1 Å of space group Fd-3m.", "The crystal's relaxation began in space group Fd-3m with 14 atoms in the primitive cell, and didn't keep that symmetry."]}, "run_times": {"this_calculation": ["HSE06 single point (28 atoms, 18 k-points, spin-polarised): 16 min on 16 vCPUs (AMD EPYC).", "HSE06 DFPT permittivity and Born charges with their ground state, with its SCF unconverged, 2 runs (28 atoms, 18 k-points, spin-polarised): 83 s to 3.1 min each on 32 vCPUs (AMD EPYC).", "Together these used 6.5 vCPU-hours."]}}